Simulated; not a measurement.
{"formula": "BaPtP2", "space_group": "Cm", "property": "band gap", "method": {"name": "HSE06, without phonons or spin–orbit coupling, but for the values that name the coupling", "program": "dft", "known_error": "In our tests on nine compounds of Pd, Pt or Ir without moments, none an oxide, fluoride or chloride, HSE06 missed the measured gap by 0.3 eV on average, either way."}, "notes": ["HSE06's band edges were sought on its k-mesh, at points where the ground state's bands lie at or near their edges, and where its own levels pointed to a narrower gap. So a place that symmetry doesn't fix is usually taken from those bands, and is only rough.", "The change that spin–orbit coupling makes to the gap is from HSE06 made self-consistent with it.", "Coordinates of k are in the reciprocal axes of the conventional cell."], "caution": "The crystal's structure or ground state is in some doubt; see the notes after the results.", "structure": {"cell": {"a": 11.241, "b": 3.874, "c": 4.644, "beta": 108.08}, "sites": [["Ba", "2a", 0, 0, 0], ["Pt", "2a", 0.2403, 0, 0.6031], ["P", "2a", 0.692, 0, 0.8464], ["P", "2a", 0.7866, 0, 0.344]], "relaxed_in": "r²SCAN", "starting_structure": "a calculated one from the Alexandria database"}, "values": {"band_gap_eV": 0.25, "gap_type": "indirect", "valence_top_at": "zone-boundary point k = (1, 0, −0.5)", "conduction_bottom_at": "near k = (0.26, 0, 0.16)", "least_direct_gap_eV": 0.91, "least_direct_gap_at": "zone-boundary point k = (0, 0, 0.5)", "band_gap_with_spin_orbit_eV": 0.19, "least_direct_gap_with_spin_orbit_eV": 0.9}, "ground_state": {"method": "r²SCAN", "program": "dft", "energy_above_hull_meV_per_atom": 92, "band_gap_eV": 0.0, "band_gap_with_spin_orbit_eV": 0.0, "magnetic_order": "none"}, "notes_on_the_results": {"notes": ["The remaining notes are on the crystal's structure and ground state.", "The ground state's bands, in r²SCAN, touch or overlap only slightly, and that functional can close a real gap."]}, "run_times": {"this_property": ["HSE06 single point with band energies, 2 runs (4 atoms, 243 k-points): 26 s (bands at 5 k-points) and 30 s (bands at 9 k-points) on 16 vCPUs (Intel Xeon).", "HSE06+SOC single point with band energies, 4 runs (4 atoms, 243 k-points): from 1.9 min (bands at 5 k-points) to 3.6 min (bands at 4 k-points) on 16 vCPUs, summing to 9.8 min.", "Together these used 2.9 vCPU-hours."]}}